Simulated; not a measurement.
{"material": "amorphous B₀.₈Si₀.₂O₁.₆ on SiGe", "family": "amorphous insulators on silicon, germanium and other cubic channels", "design": {"channel": "SiGe", "host": "B", "guest": "Si", "share": 0.2, "nitrogen": 0}, "what": "one periodic stack of amorphous B₀.₈Si₀.₂O₁.₆ and SiGe(001), with two interfaces", "formula": "B44Ge44O104Si55", "method": "A stack is periodic, with two abrupt interfaces on SiGe(001), and has no native oxide, interlayer, hydrogen or fixed charge. The insulator has just enough extra anions to take the electrons of the faces' cut bonds. The channel is an unstrained, ordered cell of eight atoms, and not a random alloy. The insulator was melted and quenched between the faces by the learned potential PET-MAD, with every mass set to 25 u, under restraints that keep the channel whole, its back bonds free of anions, the anions apart and the film unpolarised. Then r²SCAN relaxed it for up to about eight steps at one k-point, with the channel's inner planes held, and lined up the two sides by the potentials at their atoms. The insulator's edges are medians over 6 cells of the glass alone, which PET-MAD quenched and r²SCAN relaxed. They are from PBE0 with 1/ε∞ of exact exchange, in one snapshot of PET-MAD's zero-point and 300 K vibrations. The channel's edges are HSE06's at r²SCAN's lattice, with the valence edge raised as spin–orbit coupling raises r²SCAN's. The code is our DFT code, but for the channel's lattice and spin–orbit shift and the glass's ε∞, which are VASP's.", "check_against_measurements": {"summary": "This method failed its check, against internal photoemission from one group on 12 channels and photoemission from seven groups on silicon. Between channels, a change in the insulator's conduction edge over the channel's valence edge was 0.68 eV off (root mean square), where 0.5 was allowed and predicting no change gives 0.70. A change of insulator was 0.69 eV off for electrons, against 0.64, and 0.87 for holes, against 0.92. Without silica, both were about twice as far off as predicting no change. Against internal photoemission, the conduction edges of insulators other than silica lay 0.5 eV too low on silicon, on average, and 0.5 eV too high on germanium. Barriers for holes were 0.7 eV too high on average, and Al₂O₃'s and HfO₂'s on silicon 0.9 to 2.3 eV too high. Nine of the alloy channels weren't compared, SiGe among them. The channel's gap, which the barrier for electrons subtracts, is unchecked, as are the density, the permittivity and the bonds.", "properties": {}}, "caveats": ["The potential feels no long-range field, and it sets where the ions near the interface end up, and so the interface's dipole. Melting eight pairs again in r²SCAN moved their mean barriers by up to 0.7 eV, and the standard errors leave that out.", "A stack has a gap if r²SCAN gives it over 0.3 eV at its one k-point. The others are averaged in, and the mean is unsound if they are the majority.", "By our own rule, a cell is partly crystallised if its cations' strongest Bragg peak is over half a perfect crystal's. Glassy ones have 0.15 to 0.4 of it, and some lie between.", "The hybrid's gaps of these glasses can miss those of real films by about 2 eV either way. Silica's is 9.9 eV against a measured 8.9 (Afanas'ev and Stesmans, 2000)."], "this_stack": {"electron_barrier_ev": 3.994, "hole_barrier_ev": 5.508, "r2scan_gap_at_one_k_point_ev": 0.463}, "mean_of_all_stacks": {"electron_barrier_ev": 3.948, "hole_barrier_ev": 5.555, "percent_with_a_gap": 70.0}, "partly_crystallised": false, "strongest_bragg_peak_of_the_cations": 0.202, "mean_atom_of_the_channel_faces": {"bonds_to_insulator_anions": 2.0, "bonds_to_insulator_cations": 0.0, "bonds_along_the_face": 0.0, "share_with_under_four_bonds": 0.062}, "largest_force_left_ev_angstrom": 0.082, "quench_ps": 13.8, "structure_from_learned_potential": {"lattice_angstrom": [[11.106, 0.0, 0.0], [0.0, 11.106, 0.0], [0.0, 0.0, 34.141]], "sites_fractional": [["Si", 0.0182, 0.9608, 0.4093], ["Ge", 0.2483, 0.2623, 0.4044], ["Si", 0.0283, 0.5292, 0.4056], ["Ge", 0.2628, 0.7279, 0.4109], ["Si", 0.4616, 0.9601, 0.4069], ["Ge", 0.7699, 0.2508, 0.404], ["Si", 0.5283, 0.5088, 0.4066], ["Ge", 0.7149, 0.7283, 0.4036], ["Si", 0.1194, 0.3834, 0.3644], ["Ge", 0.3831, 0.1249, 0.3679], ["Si", 0.1403, 0.8588, 0.3654], ["Ge", 0.3859, 0.6126, 0.3657], ["Si", 0.6322, 0.3728, 0.3658], ["Ge", 0.9016, 0.1116, 0.3698], ["Si", 0.6074, 0.8719, 0.3641], ["Ge", 0.8784, 0.6271, 0.3669], ["Si", 0.0042, 0.2493, 0.3258], ["Ge", 0.2491, 0.0027, 0.3264], ["Si", 0.0031, 0.7508, 0.3257], ["Ge", 0.2488, 0.5012, 0.3248], ["Si", 0.5052, 0.2486, 0.3263], ["Ge", 0.7467, 0.0011, 0.3279], ["Si", 0.4976, 0.7444, 0.3239], ["Ge", 0.7516, 0.5022, 0.3254], ["Si", 0.1223, 0.125, 0.2846], ["Ge", 0.3778, 0.375, 0.2846], ["Si", 0.1223, 0.625, 0.2846], ["Ge", 0.3778, 0.875, 0.2846], ["Si", 0.6223, 0.125, 0.2846], ["Ge", 0.8778, 0.375, 0.2846], ["Si", 0.6223, 0.625, 0.2846], ["Ge", 0.8778, 0.875, 0.2846], ["Si", 0.0027, 0.0, 0.244], ["Ge", 0.2472, 0.25, 0.244], ["Si", 0.0027, 0.5, 0.244], ["Ge", 0.2472, 0.75, 0.244], ["Si", 0.5027, 0.0, 0.244], ["Ge", 0.7472, 0.25, 0.244], ["Si", 0.5027, 0.5, 0.244], ["Ge", 0.7472, 0.75, 0.244], ["Si", 0.1223, 0.375, 0.2033], ["Ge", 0.3778, 0.125, 0.2033], ["Si", 0.1223, 0.875, 0.2033], ["Ge", 0.3778, 0.625, 0.2033], ["Si", 0.6223, 0.375, 0.2033], ["Ge", 0.8778, 0.125, 0.2033], ["Si", 0.6223, 0.875, 0.2033], ["Ge", 0.8778, 0.625, 0.2033], ["Si", 0.0027, 0.25, 0.1626], ["Ge", 0.2472, 0.0, 0.1626], ["Si", 0.0027, 0.75, 0.1626], ["Ge", 0.2472, 0.5, 0.1626], ["Si", 0.5027, 0.25, 0.1626], ["Ge", 0.7472, 0.0, 0.1626], ["Si", 0.5027, 0.75, 0.1626], ["Ge", 0.7472, 0.5, 0.1626], ["Si", 0.1223, 0.125, 0.122], ["Ge", 0.3778, 0.375, 0.122], ["Si", 0.1223, 0.625, 0.122], ["Ge", 0.3778, 0.875, 0.122], ["Si", 0.6223, 0.125, 0.122], ["Ge", 0.8778, 0.375, 0.122], ["Si", 0.6223, 0.625, 0.122], ["Ge", 0.8778, 0.875, 0.122], ["Si", 0.0036, 0.9989, 0.0815], ["Ge", 0.2504, 0.2502, 0.0806], ["Si", 0.007, 0.5004, 0.0833], ["Ge", 0.2528, 0.7455, 0.0817], ["Si", 0.5076, 0.9965, 0.0805], ["Ge", 0.7516, 0.2459, 0.0822], ["Si", 0.5057, 0.5004, 0.0798], ["Ge", 0.7477, 0.7485, 0.0786], ["Si", 0.1281, 0.3835, 0.042], ["Ge", 0.3907, 0.1313, 0.0415], ["Si", 0.1231, 0.8697, 0.0433], ["Ge", 0.3909, 0.6344, 0.0384], ["Si", 0.6296, 0.3704, 0.0416], ["Ge", 0.8889, 0.1301, 0.0409], ["Si", 0.6236, 0.874, 0.0355], ["Ge", 0.8942, 0.6271, 0.042], ["Si", 0.9901, 0.2812, 0.0026], ["Ge", 0.2566, 0.9965, 0.0072], ["Si", 0.0381, 0.7248, 0.0001], ["Ge", 0.2476, 0.518, 0.0006], ["Si", 0.5413, 0.2236, 0.0006], ["Ge", 0.7509, 0.0168, 0.9995], ["Si", 0.4674, 0.7896, 0.9936], ["Ge", 0.7815, 0.48, 0.0061], ["B", 0.9046, 0.5144, 0.4752], ["O", 0.4243, 0.3616, 0.895], ["O", 0.6114, 0.4245, 0.5131], ["B", 0.5382, 0.3281, 0.5208], ["B", 0.9348, 0.3819, 0.6158], ["B", 0.7152, 0.2674, 0.8475], ["O", 0.1636, 0.8061, 0.575], ["B", 0.4966, 0.3166, 0.8657], ["O", 0.8121, 0.0156, 0.4561], ["O", 0.361, 0.4877, 0.8207], ["O", 0.7891, 0.4691, 0.5494], ["B", 0.4515, 0.5529, 0.8041], ["O", 0.3213, 0.6673, 0.913], ["B", 0.2949, 0.0351, 0.5119], ["O", 0.5243, 0.0093, 0.4465], ["O", 0.6116, 0.605, 0.7078], ["O", 0.1372, 0.6284, 0.9846], ["O", 0.238, 0.4028, 0.7153], ["B", 0.6497, 0.2498, 0.5778], ["Si", 0.2896, 0.8803, 0.8616], ["O", 0.2395, 0.7831, 0.509], ["O", 0.1236, 0.6304, 0.416], ["O", 0.229, 0.9725, 0.5388], ["B", 0.1118, 0.1283, 0.9475], ["B", 0.6201, 0.1197, 0.8014], ["O", 0.2307, 0.8304, 0.6932], ["O", 0.7414, 0.5642, 0.9646], ["B", 0.5683, 0.7339, 0.8147], ["O", 0.8278, 0.9784, 0.9552], ["O", 0.9642, 0.467, 0.4434], ["O", 0.1426, 0.6353, 0.6156], ["B", 0.3043, 0.7746, 0.719], ["O", 0.798, 0.5827, 0.7497], ["B", 0.6829, 0.9116, 0.8152], ["O", 0.0638, 0.5191, 0.7033], ["O", 0.9749, 0.7044, 0.6885], ["O", 0.1381, 0.5857, 0.8886], ["O", 0.7055, 0.1962, 0.8155], ["Si", 0.5342, 0.9958, 0.494], ["O", 0.861, 0.8602, 0.7342], ["O", 0.8496, 0.4721, 0.6212], ["O", 0.713, 0.2047, 0.4505], ["B", 0.405, 0.3618, 0.4638], ["B", 0.4477, 0.1061, 0.7577], ["O", 0.2966, 0.3339, 0.4478], ["O", 0.6177, 0.6137, 0.4217], ["O", 0.0194, 0.6532, 0.5601], ["O", 0.4866, 0.7509, 0.948], ["Si", 0.4028, 0.8753, 0.7797], ["B", 0.3067, 0.4418, 0.6842], ["B", 0.0042, 0.6836, 0.7882], ["O", 0.2949, 0.8034, 0.7582], ["O", 0.3136, 0.6661, 0.4568], ["O", 0.0364, 0.6082, 0.8178], ["B", 0.9399, 0.3274, 0.8446], ["B", 0.2294, 0.6651, 0.8854], ["O", 0.4854, 0.4315, 0.4437], ["O", 0.1385, 0.1612, 0.4244], ["B", 0.0849, 0.9982, 0.8943], ["O", 0.6532, 0.3499, 0.6011], ["O", 0.9955, 0.2569, 0.8169], ["O", 0.3161, 0.4539, 0.9585], ["O", 0.8544, 0.8781, 0.6565], ["O", 0.8425, 0.7442, 0.5335], ["O", 0.8761, 0.8772, 0.5876], ["B", 0.1239, 0.4367, 0.726], ["Si", 0.0177, 0.5622, 0.8621], ["O", 0.0733, 0.3888, 0.7586], ["B", 0.7303, 0.4533, 0.5148], ["O", 0.9283, 0.7776, 0.7965], ["O", 0.5662, 0.2439, 0.5484], ["O", 0.3467, 0.1722, 0.751], ["O", 0.1867, 0.9761, 0.8733], ["O", 0.6412, 0.5852, 0.5963], ["O", 0.0704, 0.1112, 0.9106], ["O", 0.4781, 0.2859, 0.9638], ["Si", 0.4691, 0.5782, 0.7189], ["O", 0.9959, 0.9147, 0.9], ["O", 0.7817, 0.9277, 0.7928], ["B", 0.8156, 0.8978, 0.4441], ["B", 0.1674, 0.9343, 0.7022], ["B", 0.5885, 0.8026, 0.5404], ["O", 0.0716, 0.226, 0.968], ["B", 0.801, 0.8229, 0.5619], ["O", 0.4254, 0.4682, 0.6917], ["O", 0.8753, 0.062, 0.6233], ["O", 0.6171, 0.2974, 0.8711], ["O", 0.3542, 0.8719, 0.4183], ["B", 0.5368, 0.6063, 0.5753], ["O", 0.5243, 0.625, 0.8272], ["O", 0.5472, 0.8577, 0.5075], ["O", 0.9027, 0.6263, 0.8821], ["O", 0.6561, 0.7998, 0.8325], ["O", 0.8247, 0.3118, 0.8581], ["O", 0.0794, 0.9846, 0.4525], ["O", 0.0475, 0.9381, 0.6956], ["O", 0.4408, 0.5294, 0.577], ["B", 0.8599, 0.8516, 0.7739], ["B", 0.4, 0.7613, 0.9185], ["O", 0.2634, 0.4542, 0.6477], ["O", 0.0559, 0.6689, 0.7523], ["O", 0.7287, 0.1577, 0.5841], ["O", 0.3907, 0.864, 0.8965], ["Si", 0.4413, 0.4065, 0.9395], ["O", 0.2293, 0.7485, 0.8558], ["O", 0.7974, 0.7845, 0.9129], ["O", 0.9006, 0.2654, 0.6094], ["B", 0.1551, 0.0817, 0.4546], ["O", 0.4685, 0.5449, 0.7646], ["B", 0.6596, 0.5543, 0.9346], ["O", 0.5497, 0.1597, 0.7716], ["O", 0.6581, 0.0705, 0.5013], ["O", 0.9106, 0.8658, 0.4205], ["B", 0.7995, 0.6702, 0.8976], ["O", 0.4378, 0.2935, 0.8312], ["O", 0.4167, 0.046, 0.5159], ["O", 0.5501, 0.502, 0.9417], ["O", 0.7919, 0.4675, 0.4807], ["O", 0.3256, 0.5867, 0.5202], ["O", 0.6948, 0.6021, 0.8997], ["O", 0.1888, 0.0443, 0.9627], ["O", 0.9751, 0.7924, 0.964], ["O", 0.3604, 0.8872, 0.9895], ["O", 0.4465, 0.9843, 0.7525], ["O", 0.6387, 0.1258, 0.985], ["B", 0.107, 0.6999, 0.5836], ["Si", 0.1119, 0.2826, 0.789], ["B", 0.0268, 0.6302, 0.7154], ["B", 0.7081, 0.5933, 0.7293], ["O", 0.2303, 0.3186, 0.814], ["B", 0.727, 0.0963, 0.4694], ["O", 0.0043, 0.4185, 0.8614], ["O", 0.5253, 0.7045, 0.552], ["O", 0.2288, 0.0317, 0.716], ["B", 0.3341, 0.5326, 0.5558], ["B", 0.9383, 0.6675, 0.531], ["Si", 0.7305, 0.4706, 0.5938], ["B", 0.235, 0.1217, 0.743], ["Si", 0.1711, 0.4914, 0.6135], ["O", 0.4345, 0.3147, 0.4996], ["O", 0.054, 0.4065, 0.6158], ["Si", 0.8977, 0.8704, 0.9325], ["O", 0.1371, 0.1613, 0.7633], ["O", 0.2424, 0.0964, 0.4816], ["O", 0.729, 0.8138, 0.4487], ["Si", 0.9356, 0.8438, 0.694], ["O", 0.2373, 0.473, 0.5713], ["O", 0.3866, 0.6917, 0.7065], ["O", 0.9558, 0.6015, 0.4973], ["O", 0.8853, 0.3699, 0.9864], ["B", 0.8645, 0.9401, 0.6222], ["B", 0.2108, 0.8508, 0.5411], ["O", 0.6057, 0.0072, 0.8188], ["B", 0.8339, 0.1634, 0.6056], ["O", 0.516, 0.7845, 0.7821], ["B", 0.2921, 0.6785, 0.4956], ["B", 0.3404, 0.3653, 0.8211], ["O", 0.6814, 0.8492, 0.5621], ["O", 0.3535, 0.9223, 0.8216]]}, "structure_after_r2scan": {"lattice_angstrom": [[11.106, 0.0, 0.0], [0.0, 11.106, 0.0], [0.0, 0.0, 34.141]], "sites_fractional": [["Si", 0.009, 0.9624, 0.408], ["Ge", 0.2431, 0.2661, 0.4026], ["Si", 0.0233, 0.5297, 0.4049], ["Ge", 0.2574, 0.7304, 0.4088], ["Si", 0.4588, 0.9611, 0.406], ["Ge", 0.7559, 0.2404, 0.4004], ["Si", 0.5254, 0.5059, 0.4054], ["Ge", 0.7094, 0.7264, 0.403], ["Si", 0.1156, 0.3852, 0.3636], ["Ge", 0.3815, 0.1282, 0.3687], ["Si", 0.1347, 0.8601, 0.3658], ["Ge", 0.3837, 0.6139, 0.3662], ["Si", 0.6274, 0.3726, 0.364], ["Ge", 0.9003, 0.1121, 0.369], ["Si", 0.6044, 0.8703, 0.3642], ["Ge", 0.8744, 0.6291, 0.3673], ["Si", 0.003, 0.2495, 0.3251], ["Ge", 0.2478, 0.0022, 0.3267], ["Si", 0.0009, 0.7503, 0.3255], ["Ge", 0.2483, 0.5013, 0.3243], ["Si", 0.502, 0.2466, 0.3252], ["Ge", 0.7438, 0.9994, 0.3277], ["Si", 0.496, 0.7432, 0.3234], ["Ge", 0.7515, 0.502, 0.3249], ["Si", 0.1223, 0.125, 0.2846], ["Ge", 0.3778, 0.375, 0.2846], ["Si", 0.1223, 0.625, 0.2846], ["Ge", 0.3778, 0.875, 0.2846], ["Si", 0.6223, 0.125, 0.2846], ["Ge", 0.8778, 0.375, 0.2846], ["Si", 0.6223, 0.625, 0.2846], ["Ge", 0.8778, 0.875, 0.2846], ["Si", 0.0027, 0.0, 0.244], ["Ge", 0.2472, 0.25, 0.244], ["Si", 0.0027, 0.5, 0.244], ["Ge", 0.2472, 0.75, 0.244], ["Si", 0.5027, 0.0, 0.244], ["Ge", 0.7472, 0.25, 0.244], ["Si", 0.5027, 0.5, 0.244], ["Ge", 0.7472, 0.75, 0.244], ["Si", 0.1223, 0.375, 0.2033], ["Ge", 0.3778, 0.125, 0.2033], ["Si", 0.1223, 0.875, 0.2033], ["Ge", 0.3778, 0.625, 0.2033], ["Si", 0.6223, 0.375, 0.2033], ["Ge", 0.8778, 0.125, 0.2033], ["Si", 0.6223, 0.875, 0.2033], ["Ge", 0.8778, 0.625, 0.2033], ["Si", 0.0027, 0.25, 0.1626], ["Ge", 0.2472, 0.0, 0.1626], ["Si", 0.0027, 0.75, 0.1626], ["Ge", 0.2472, 0.5, 0.1626], ["Si", 0.5027, 0.25, 0.1626], ["Ge", 0.7472, 0.0, 0.1626], ["Si", 0.5027, 0.75, 0.1626], ["Ge", 0.7472, 0.5, 0.1626], ["Si", 0.1223, 0.125, 0.122], ["Ge", 0.3778, 0.375, 0.122], ["Si", 0.1223, 0.625, 0.122], ["Ge", 0.3778, 0.875, 0.122], ["Si", 0.6223, 0.125, 0.122], ["Ge", 0.8778, 0.375, 0.122], ["Si", 0.6223, 0.625, 0.122], ["Ge", 0.8778, 0.875, 0.122], ["Si", 1.0, 0.0004, 0.0819], ["Ge", 0.2479, 0.252, 0.0813], ["Si", 0.0018, 0.5035, 0.0838], ["Ge", 0.2494, 0.7482, 0.082], ["Si", 0.5027, 0.9988, 0.0801], ["Ge", 0.7481, 0.2479, 0.0821], ["Si", 0.5028, 0.5018, 0.0799], ["Ge", 0.7436, 0.751, 0.0789], ["Si", 0.1203, 0.3825, 0.0435], ["Ge", 0.382, 0.1318, 0.0406], ["Si", 0.1157, 0.8695, 0.0435], ["Ge", 0.3836, 0.6334, 0.0386], ["Si", 0.6225, 0.3695, 0.0409], ["Ge", 0.8827, 0.1289, 0.0408], ["Si", 0.6153, 0.8723, 0.0349], ["Ge", 0.8841, 0.6256, 0.0418], ["Si", 0.9847, 0.2805, 0.0038], ["Ge", 0.2477, 0.9948, 0.0075], ["Si", 0.0267, 0.7255, 0.0012], ["Ge", 0.2338, 0.5195, 0.0034], ["Si", 0.5311, 0.2243, 0.9997], ["Ge", 0.7395, 0.0179, 0.0006], ["Si", 0.4559, 0.7872, 0.9939], ["Ge", 0.7752, 0.4754, 0.0055], ["B", 0.8908, 0.516, 0.4736], ["O", 0.3957, 0.3762, 0.8962], ["O", 0.6006, 0.4203, 0.5108], ["B", 0.5176, 0.3352, 0.5207], ["B", 0.9055, 0.3971, 0.6153], ["B", 0.6795, 0.2788, 0.8463], ["O", 0.1417, 0.8165, 0.5698], ["B", 0.4585, 0.3332, 0.8649], ["O", 0.8004, 0.0153, 0.4562], ["O", 0.3061, 0.4954, 0.8188], ["O", 0.7636, 0.4893, 0.5498], ["B", 0.4027, 0.5549, 0.8038], ["O", 0.2932, 0.6643, 0.9151], ["B", 0.2874, 0.0427, 0.5095], ["O", 0.5204, 0.0048, 0.4467], ["O", 0.5617, 0.6056, 0.7058], ["O", 0.1266, 0.63, 0.9857], ["O", 0.1883, 0.3921, 0.7107], ["B", 0.6212, 0.2641, 0.5793], ["Si", 0.2636, 0.8783, 0.8639], ["O", 0.2318, 0.7981, 0.5057], ["O", 0.1215, 0.6281, 0.4153], ["O", 0.2169, 0.9849, 0.5364], ["B", 0.0991, 0.1229, 0.9495], ["B", 0.5858, 0.1127, 0.8072], ["O", 0.1964, 0.8373, 0.6936], ["O", 0.7338, 0.5545, 0.9627], ["B", 0.527, 0.7295, 0.8153], ["O", 0.8133, 0.9763, 0.9561], ["O", 0.9554, 0.4703, 0.4428], ["O", 0.1188, 0.6472, 0.6109], ["B", 0.2641, 0.7759, 0.7197], ["O", 0.758, 0.6023, 0.7428], ["B", 0.6447, 0.9016, 0.8163], ["O", 0.0231, 0.5229, 0.7016], ["O", 0.9484, 0.7146, 0.6876], ["O", 0.1091, 0.5831, 0.8894], ["O", 0.6754, 0.1831, 0.8218], ["Si", 0.5273, 0.0004, 0.4941], ["O", 0.8299, 0.8659, 0.7332], ["O", 0.8219, 0.488, 0.6217], ["O", 0.6994, 0.2023, 0.4471], ["B", 0.3901, 0.3696, 0.4627], ["B", 0.4126, 0.1079, 0.7626], ["O", 0.2824, 0.3433, 0.4462], ["O", 0.6179, 0.6072, 0.4215], ["O", 0.0015, 0.6607, 0.554], ["O", 0.4657, 0.7438, 0.9481], ["Si", 0.3691, 0.8753, 0.7805], ["B", 0.2633, 0.4389, 0.6824], ["B", 0.9737, 0.6861, 0.7879], ["O", 0.2596, 0.8079, 0.7585], ["O", 0.3088, 0.6734, 0.4558], ["O", 0.0121, 0.616, 0.8178], ["B", 0.9031, 0.3367, 0.8414], ["B", 0.2009, 0.6631, 0.8876], ["O", 0.4768, 0.4303, 0.4424], ["O", 0.1322, 0.1637, 0.4215], ["B", 0.0613, 0.9946, 0.8965], ["O", 0.6262, 0.3679, 0.6007], ["O", 0.9514, 0.2597, 0.8141], ["O", 0.3005, 0.4504, 0.9619], ["O", 0.8277, 0.8879, 0.6555], ["O", 0.8273, 0.7657, 0.5316], ["O", 0.8641, 0.8941, 0.587], ["B", 0.0794, 0.4355, 0.7233], ["Si", 0.9908, 0.5644, 0.8615], ["O", 0.031, 0.3923, 0.7569], ["B", 0.7171, 0.454, 0.5147], ["O", 0.8919, 0.7757, 0.7952], ["O", 0.5382, 0.2543, 0.55], ["O", 0.3129, 0.175, 0.7545], ["O", 0.1643, 0.9773, 0.8755], ["O", 0.6152, 0.6029, 0.5976], ["O", 0.0446, 0.1047, 0.9143], ["O", 0.4653, 0.2806, 0.9619], ["Si", 0.4224, 0.573, 0.7191], ["O", 0.9743, 0.9085, 0.9002], ["O", 0.7367, 0.9167, 0.7911], ["B", 0.8063, 0.8978, 0.4439], ["B", 0.1363, 0.9433, 0.7023], ["B", 0.5698, 0.816, 0.5457], ["O", 0.0701, 0.2233, 0.9704], ["B", 0.7881, 0.8367, 0.5622], ["O", 0.3811, 0.46, 0.6932], ["O", 0.8483, 0.0749, 0.6243], ["O", 0.5804, 0.3194, 0.8667], ["O", 0.3467, 0.8778, 0.416], ["B", 0.508, 0.6259, 0.5784], ["O", 0.4753, 0.6241, 0.8277], ["O", 0.5432, 0.8657, 0.5105], ["O", 0.873, 0.624, 0.8806], ["O", 0.617, 0.7902, 0.8334], ["O", 0.7858, 0.3359, 0.8535], ["O", 0.071, 0.9898, 0.4511], ["O", 0.0165, 0.9495, 0.6961], ["O", 0.4176, 0.5428, 0.5772], ["B", 0.8221, 0.8485, 0.7725], ["B", 0.3757, 0.7564, 0.9201], ["O", 0.2282, 0.465, 0.6459], ["O", 0.0231, 0.669, 0.7516], ["O", 0.6983, 0.1715, 0.5873], ["O", 0.3669, 0.859, 0.8977], ["Si", 0.4234, 0.4064, 0.9415], ["O", 0.1998, 0.7482, 0.8585], ["O", 0.7767, 0.7812, 0.9148], ["O", 0.8704, 0.2797, 0.6122], ["B", 0.1495, 0.085, 0.4516], ["O", 0.4282, 0.5426, 0.7649], ["B", 0.6421, 0.5501, 0.9358], ["O", 0.5116, 0.16, 0.7793], ["O", 0.6484, 0.0803, 0.5011], ["O", 0.902, 0.8683, 0.4201], ["B", 0.7738, 0.6687, 0.8983], ["O", 0.3914, 0.3066, 0.8323], ["O", 0.4088, 0.052, 0.515], ["O", 0.5342, 0.4991, 0.9454], ["O", 0.789, 0.4519, 0.4825], ["O", 0.3054, 0.5998, 0.5201], ["O", 0.6675, 0.6033, 0.9008], ["O", 0.1785, 0.0378, 0.9623], ["O", 0.9592, 0.7881, 0.9647], ["O", 0.352, 0.8871, 0.9894], ["O", 0.4137, 0.9873, 0.7549], ["O", 0.6306, 0.128, 0.9847], ["B", 0.0856, 0.7104, 0.5782], ["Si", 0.0697, 0.2855, 0.7872], ["B", 0.9924, 0.6355, 0.7143], ["B", 0.6631, 0.6035, 0.7249], ["O", 0.1851, 0.3192, 0.8136], ["B", 0.7162, 0.0975, 0.4682], ["O", 0.9771, 0.4207, 0.8578], ["O", 0.4903, 0.7327, 0.5597], ["O", 0.2017, 0.0391, 0.7155], ["B", 0.3125, 0.5435, 0.555], ["B", 0.9167, 0.6827, 0.5264], ["Si", 0.7037, 0.4884, 0.5938], ["B", 0.2026, 0.1273, 0.7432], ["Si", 0.1432, 0.5026, 0.6098], ["O", 0.4126, 0.3287, 0.5], ["O", 0.0239, 0.4209, 0.6106], ["Si", 0.8792, 0.8658, 0.9339], ["O", 0.1001, 0.1664, 0.761], ["O", 0.2414, 0.0986, 0.4772], ["O", 0.7218, 0.8119, 0.4484], ["Si", 0.9064, 0.8531, 0.6934], ["O", 0.2162, 0.4798, 0.5693], ["O", 0.3347, 0.6826, 0.7073], ["O", 0.9232, 0.6193, 0.4919], ["O", 0.8809, 0.3673, 0.9859], ["B", 0.8434, 0.9531, 0.622], ["B", 0.1965, 0.8636, 0.5375], ["O", 0.5713, 0.9983, 0.8225], ["B", 0.8049, 0.1774, 0.6079], ["O", 0.4807, 0.7819, 0.7818], ["B", 0.2811, 0.6903, 0.4938], ["B", 0.2917, 0.3723, 0.8213], ["O", 0.6675, 0.8507, 0.5672], ["O", 0.3236, 0.9181, 0.8231]]}, "definitions": "The barrier for holes is the channel's valence edge less the insulator's, and that for electrons is the insulator's conduction edge less the channel's. By our own rule, the glass's valence edge passes over one filled level for every 20 anions, which in oxides usually puts it 0.2 to 0.7 eV under the highest, and with nitrogen can put it further. Its conduction edge passes over up to as many empty levels that are spread over fewer than ten atoms.", "run_times": ["r²SCAN and HSE06 on the channel's crystal in our DFT code (8 atoms): 40 s on 16 vCPUs (AMD EPYC).", "melt, quench and vibrations of the glass with PET-MAD, 6 runs (130 atoms): 3,027 to 3,882 s each on 4 vCPUs (AMD EPYC).", "r²SCAN relaxation of the glass in our DFT code, 6 runs (130 atoms): 197 to 810 s each on 16 vCPUs (AMD EPYC, Intel Xeon).", "levels of the glass in our DFT code, once with HSE06 and twice with dielectric-dependent PBE0, 6 runs (130 atoms): 247 to 446 s each on 16 vCPUs (AMD EPYC).", "melt and quench of the insulator on the channel with PET-MAD, 10 runs (247 atoms): 593 to 1,406 s each on 16 vCPUs (AMD EPYC, Intel Xeon).", "r²SCAN relaxation of the stack in our DFT code, 10 runs (247 atoms): 156 to 352 s each on 16 vCPUs (AMD EPYC, Intel Xeon)."]}